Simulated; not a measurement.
{"series": "recombinative desorption, as the site's atoms change (reaction: H* + H* → H₂(g); crystal: Si₀.₅Ge₀.₅; face: (001)-2×1; cover of the other sites: H; site: neighbouring atoms of two dimers in one row; strain: that of growth on Si)", "what_changes": "the site's atoms", "about": "These values are gathered from the members' own records, and the series may have further members that aren't given here. A pair of members is compared in the methods that have both. The methods disagree on it if two put it in opposite orders, each by more than any stated margin, and it's otherwise too close to tell if one is within that margin. Signs are counted likewise. A percentage is null where the mean size is within the margin. Agreement between methods doesn't show that they're right.", "quantities": [{"quantity": "the barrier from the lowest earlier minimum on the surface to the saddle, in eV", "methods_and_checks": [{"for": ["at neighbouring atoms of two dimers in one row (Ge–H and Ge–H)", "at neighbouring atoms of two dimers in one row (Si–H and Si–H)"], "about": "Plane-wave PAW DFT on slabs in the DFT code, with no zero-point terms. A learned potential proposed the structures, r²SCAN+rVV10 converged them, and any other method is a single point on those. This sort of step missed our check against measurements. Against 6 measured barriers to the desorption of H₂ from Si, Ge and diamond, and of HCl and HBr from Ge, with zero-point terms added and the lowest of our mechanisms for each, r²SCAN+rVV10 was off by 0.33 eV on average (15% of their mean size), and too high in 4. On the same structures the error was 0.34 eV (15%) in HSE06-D3(BJ), 0.43 eV (19%) in rev-vdW-DF2, 0.49 eV (21%) in RPBE. Of 8 differences over 0.3 eV between those cases, r²SCAN+rVV10 had the right sign in 8, and was off by 0.63 eV (39%) on average. Most of the references rest on desorption peaks with an assumed prefactor, and are uncertain by about 15%. The largest misses, on diamond, are each for one mechanism. RPBE has no dispersion term, so can put a state that dispersion binds, as it does a large adsorbed molecule, far too high. The methods' agreement is therefore also counted without it."}, {"for": ["at neighbouring atoms of two dimers in one row (Si–H and Ge–H)"], "about": "Plane-wave PAW DFT on slabs in the DFT code, with no zero-point terms. A learned potential proposed the structures, r²SCAN+rVV10 converged them, and any other method is a single point on those. This sort of step missed our check against measurements. Against 6 measured barriers to the desorption of H₂ from Si, Ge and diamond, and of HCl and HBr from Ge, with zero-point terms added and the lowest of our mechanisms for each, r²SCAN+rVV10 was off by 0.33 eV on average (15% of their mean size), and too high in 4. On the same structures the error was 0.34 eV (15%) in HSE06-D3(BJ), 0.43 eV (19%) in rev-vdW-DF2, 0.49 eV (21%) in RPBE. Of 8 differences over 0.3 eV between those cases, r²SCAN+rVV10 had the right sign in 8, and was off by 0.63 eV (39%) on average. Most of the references rest on desorption peaks with an assumed prefactor, and are uncertain by about 15%. The largest misses, on diamond, are each for one mechanism. RPBE has no dispersion term, so can put a state that dispersion binds, as it does a large adsorbed molecule, far too high. The methods' agreement is therefore also counted without it. A value “on a cluster” is a hybrid's on the slab, corrected to the named method on a cluster that is cut from it, and so isn't independent of that hybrid's."}], "members": [{"member": "at neighbouring atoms of two dimers in one row (Ge–H and Ge–H)", "note": "The path rises with no saddle."}, {"member": "at neighbouring atoms of two dimers in one row (Si–H and Ge–H)", "r²SCAN+rVV10": 2.03, "HSE06-D3(BJ)": 2.01, "rev-vdW-DF2": 1.67, "RPBE": 1.71, "ωB97M-V on a cluster": 2.35}, {"member": "at neighbouring atoms of two dimers in one row (Si–H and Si–H)", "r²SCAN+rVV10": 2.37, "HSE06-D3(BJ)": 2.35, "rev-vdW-DF2": 2.13, "RPBE": 2.17}], "agreement": {"margin": 0.03, "all methods but RPBE and ωB97M-V on a cluster": {"on_each_member's_sign": {"agree": 2, "disagree": 0}, "on_each_pair's_order": {"agree": 1, "disagree": 0}}, "all methods": {"on_each_member's_sign": {"agree": 2, "disagree": 0}, "on_each_pair's_order": {"agree": 1, "disagree": 0}}, "HSE06-D3(BJ) against r²SCAN+rVV10": {"on_each_member's_sign": {"agree": 2, "disagree": 0}, "on_each_pair's_order": {"agree": 1, "disagree": 0}, "mean_difference": -0.02, "mean_absolute_difference_as_percent_of_the_mean_size": 0.9, "mean_absolute_difference_in_changes_between_members_as_percent_of_their_mean_size": 0.0}, "rev-vdW-DF2 against r²SCAN+rVV10": {"on_each_member's_sign": {"agree": 2, "disagree": 0}, "on_each_pair's_order": {"agree": 1, "disagree": 0}, "mean_difference": -0.3, "mean_absolute_difference_as_percent_of_the_mean_size": 13.6, "mean_absolute_difference_in_changes_between_members_as_percent_of_their_mean_size": 35.3}, "RPBE against r²SCAN+rVV10": {"on_each_member's_sign": {"agree": 2, "disagree": 0}, "on_each_pair's_order": {"agree": 1, "disagree": 0}, "mean_difference": -0.26, "mean_absolute_difference_as_percent_of_the_mean_size": 11.8, "mean_absolute_difference_in_changes_between_members_as_percent_of_their_mean_size": 35.3}}}, {"quantity": "the largest rise on the whole way from the reactants to the products, any desorption included, in eV", "methods_and_checks": [{"for": ["at neighbouring atoms of two dimers in one row (Ge–H and Ge–H)", "at neighbouring atoms of two dimers in one row (Si–H and Si–H)"], "about": "Plane-wave PAW DFT on slabs in the DFT code, with no zero-point terms. A learned potential proposed the structures, r²SCAN+rVV10 converged them, and any other method is a single point on those. This sort of step missed our check against measurements. Against 6 measured barriers to the desorption of H₂ from Si, Ge and diamond, and of HCl and HBr from Ge, with zero-point terms added and the lowest of our mechanisms for each, r²SCAN+rVV10 was off by 0.33 eV on average (15% of their mean size), and too high in 4. On the same structures the error was 0.34 eV (15%) in HSE06-D3(BJ), 0.43 eV (19%) in rev-vdW-DF2, 0.49 eV (21%) in RPBE. Of 8 differences over 0.3 eV between those cases, r²SCAN+rVV10 had the right sign in 8, and was off by 0.63 eV (39%) on average. Most of the references rest on desorption peaks with an assumed prefactor, and are uncertain by about 15%. The largest misses, on diamond, are each for one mechanism. RPBE has no dispersion term, so can put a state that dispersion binds, as it does a large adsorbed molecule, far too high. The methods' agreement is therefore also counted without it."}, {"for": ["at neighbouring atoms of two dimers in one row (Si–H and Ge–H)"], "about": "Plane-wave PAW DFT on slabs in the DFT code, with no zero-point terms. A learned potential proposed the structures, r²SCAN+rVV10 converged them, and any other method is a single point on those. This sort of step missed our check against measurements. Against 6 measured barriers to the desorption of H₂ from Si, Ge and diamond, and of HCl and HBr from Ge, with zero-point terms added and the lowest of our mechanisms for each, r²SCAN+rVV10 was off by 0.33 eV on average (15% of their mean size), and too high in 4. On the same structures the error was 0.34 eV (15%) in HSE06-D3(BJ), 0.43 eV (19%) in rev-vdW-DF2, 0.49 eV (21%) in RPBE. Of 8 differences over 0.3 eV between those cases, r²SCAN+rVV10 had the right sign in 8, and was off by 0.63 eV (39%) on average. Most of the references rest on desorption peaks with an assumed prefactor, and are uncertain by about 15%. The largest misses, on diamond, are each for one mechanism. RPBE has no dispersion term, so can put a state that dispersion binds, as it does a large adsorbed molecule, far too high. The methods' agreement is therefore also counted without it. A value “on a cluster” is a hybrid's on the slab, corrected to the named method on a cluster that is cut from it, and so isn't independent of that hybrid's."}], "members": [{"member": "at neighbouring atoms of two dimers in one row (Ge–H and Ge–H)", "note": "No saddle was found.", "r²SCAN+rVV10": 1.75, "HSE06-D3(BJ)": 1.81, "rev-vdW-DF2": 1.56, "RPBE": 1.42}, {"member": "at neighbouring atoms of two dimers in one row (Si–H and Ge–H)", "r²SCAN+rVV10": 2.07, "HSE06-D3(BJ)": 2.11, "rev-vdW-DF2": 1.93, "RPBE": 1.83}, {"member": "at neighbouring atoms of two dimers in one row (Si–H and Si–H)", "r²SCAN+rVV10": 2.37, "HSE06-D3(BJ)": 2.39, "rev-vdW-DF2": 2.29, "RPBE": 2.17}], "agreement": {"margin": 0.03, "all methods but RPBE": {"on_each_member's_sign": {"agree": 3, "disagree": 0}, "on_each_pair's_order": {"agree": 3, "disagree": 0}}, "all methods": {"on_each_member's_sign": {"agree": 3, "disagree": 0}, "on_each_pair's_order": {"agree": 3, "disagree": 0}}, "HSE06-D3(BJ) against r²SCAN+rVV10": {"on_each_member's_sign": {"agree": 3, "disagree": 0}, "on_each_pair's_order": {"agree": 3, "disagree": 0}, "mean_difference": 0.04, "mean_absolute_difference_as_percent_of_the_mean_size": 1.9, "mean_absolute_difference_in_changes_between_members_as_percent_of_their_mean_size": 6.5}, "rev-vdW-DF2 against r²SCAN+rVV10": {"on_each_member's_sign": {"agree": 3, "disagree": 0}, "on_each_pair's_order": {"agree": 3, "disagree": 0}, "mean_difference": -0.137, "mean_absolute_difference_as_percent_of_the_mean_size": 6.6, "mean_absolute_difference_in_changes_between_members_as_percent_of_their_mean_size": 17.7}, "RPBE against r²SCAN+rVV10": {"on_each_member's_sign": {"agree": 3, "disagree": 0}, "on_each_pair's_order": {"agree": 3, "disagree": 0}, "mean_difference": -0.257, "mean_absolute_difference_as_percent_of_the_mean_size": 12.4, "mean_absolute_difference_in_changes_between_members_as_percent_of_their_mean_size": 21.0}}}, {"quantity": "the reaction energy, in eV", "methods_and_checks": [{"for": ["at neighbouring atoms of two dimers in one row (Ge–H and Ge–H)", "at neighbouring atoms of two dimers in one row (Si–H and Si–H)"], "about": "Plane-wave PAW DFT on slabs in the DFT code, with no zero-point terms. A learned potential proposed the structures, r²SCAN+rVV10 converged them, and any other method is a single point on those. This sort of step missed our check against measurements. Against 6 measured barriers to the desorption of H₂ from Si, Ge and diamond, and of HCl and HBr from Ge, with zero-point terms added and the lowest of our mechanisms for each, r²SCAN+rVV10 was off by 0.33 eV on average (15% of their mean size), and too high in 4. On the same structures the error was 0.34 eV (15%) in HSE06-D3(BJ), 0.43 eV (19%) in rev-vdW-DF2, 0.49 eV (21%) in RPBE. Of 8 differences over 0.3 eV between those cases, r²SCAN+rVV10 had the right sign in 8, and was off by 0.63 eV (39%) on average. Most of the references rest on desorption peaks with an assumed prefactor, and are uncertain by about 15%. The largest misses, on diamond, are each for one mechanism. RPBE has no dispersion term, so can put a state that dispersion binds, as it does a large adsorbed molecule, far too high. The methods' agreement is therefore also counted without it."}, {"for": ["at neighbouring atoms of two dimers in one row (Si–H and Ge–H)"], "about": "Plane-wave PAW DFT on slabs in the DFT code, with no zero-point terms. A learned potential proposed the structures, r²SCAN+rVV10 converged them, and any other method is a single point on those. This sort of step missed our check against measurements. Against 6 measured barriers to the desorption of H₂ from Si, Ge and diamond, and of HCl and HBr from Ge, with zero-point terms added and the lowest of our mechanisms for each, r²SCAN+rVV10 was off by 0.33 eV on average (15% of their mean size), and too high in 4. On the same structures the error was 0.34 eV (15%) in HSE06-D3(BJ), 0.43 eV (19%) in rev-vdW-DF2, 0.49 eV (21%) in RPBE. Of 8 differences over 0.3 eV between those cases, r²SCAN+rVV10 had the right sign in 8, and was off by 0.63 eV (39%) on average. Most of the references rest on desorption peaks with an assumed prefactor, and are uncertain by about 15%. The largest misses, on diamond, are each for one mechanism. RPBE has no dispersion term, so can put a state that dispersion binds, as it does a large adsorbed molecule, far too high. The methods' agreement is therefore also counted without it. A value “on a cluster” is a hybrid's on the slab, corrected to the named method on a cluster that is cut from it, and so isn't independent of that hybrid's."}], "members": [{"member": "at neighbouring atoms of two dimers in one row (Ge–H and Ge–H)", "r²SCAN+rVV10": 1.75, "HSE06-D3(BJ)": 1.81, "rev-vdW-DF2": 1.56, "RPBE": 1.42}, {"member": "at neighbouring atoms of two dimers in one row (Si–H and Ge–H)", "r²SCAN+rVV10": 2.07, "HSE06-D3(BJ)": 2.11, "rev-vdW-DF2": 1.93, "RPBE": 1.78}, {"member": "at neighbouring atoms of two dimers in one row (Si–H and Si–H)", "r²SCAN+rVV10": 2.37, "HSE06-D3(BJ)": 2.39, "rev-vdW-DF2": 2.29, "RPBE": 2.14}], "agreement": {"margin": 0.03, "all methods but RPBE": {"on_each_member's_sign": {"agree": 3, "disagree": 0}, "on_each_pair's_order": {"agree": 3, "disagree": 0}}, "all methods": {"on_each_member's_sign": {"agree": 3, "disagree": 0}, "on_each_pair's_order": {"agree": 3, "disagree": 0}}, "HSE06-D3(BJ) against r²SCAN+rVV10": {"on_each_member's_sign": {"agree": 3, "disagree": 0}, "on_each_pair's_order": {"agree": 3, "disagree": 0}, "mean_difference": 0.04, "mean_absolute_difference_as_percent_of_the_mean_size": 1.9, "mean_absolute_difference_in_changes_between_members_as_percent_of_their_mean_size": 6.5}, "rev-vdW-DF2 against r²SCAN+rVV10": {"on_each_member's_sign": {"agree": 3, "disagree": 0}, "on_each_pair's_order": {"agree": 3, "disagree": 0}, "mean_difference": -0.137, "mean_absolute_difference_as_percent_of_the_mean_size": 6.6, "mean_absolute_difference_in_changes_between_members_as_percent_of_their_mean_size": 17.7}, "RPBE against r²SCAN+rVV10": {"on_each_member's_sign": {"agree": 3, "disagree": 0}, "on_each_pair's_order": {"agree": 3, "disagree": 0}, "mean_difference": -0.283, "mean_absolute_difference_as_percent_of_the_mean_size": 13.7, "mean_absolute_difference_in_changes_between_members_as_percent_of_their_mean_size": 16.1}}}]}